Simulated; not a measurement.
{"title": "Sn in place of Ge, by its depth in Ge(001)-2×1", "sort": "surface segregation", "process": "epitaxy on Ge from the vapour, or its doping, pretreatment or contamination", "equation": "Sn (deep) + Ge (shallow) → Sn (shallow) + Ge (deep)", "surface": "Ge(001)-2×1: rows of dimers, four to a cell. It is clean.", "series": [{"series": "surface segregation, as the dopant changes (crystal: Ge; face: (001)-2×1; cover: none; in a cell of four dimers)", "what_changes": "the dopant", "here": "Sn"}, {"series": "surface segregation, as the crystal changes (dopant: Sn; face: (001)-2×1; cover: none)", "what_changes": "the crystal", "here": "Ge, in a cell of four dimers"}, {"series": "surface segregation, as the face changes (dopant: Sn; crystal: Ge; cover: none)", "what_changes": "the face", "here": "(001)-2×1, in a cell of four dimers"}, {"series": "surface segregation, as the cover changes (dopant: Sn; crystal: Ge; face: (001)-2×1; in a cell of four dimers)", "what_changes": "the cover", "here": "none"}, {"series": "surface segregation, as the strain changes (dopant: Sn; crystal: Ge; face: (001)-2×1; cover: none; in a cell of four dimers)", "what_changes": "the strain", "here": "none"}], "method": {"slab": "The slab has 14 atomic layers, and was built at the bulk's r²SCAN+rVV10 lattice constants. Its lowest two layers are held, as is the underside's ending of H. The top's reconstruction and cover were chosen, and weren't tested against others. The dopant was relaxed from the lattice's sites. No other form, such as an interstitial, was searched for. For this record DFT relaxed all but the 32 held atoms of the slab's 128 (SnGe₁₁₁H₁₆), in a periodic cell of 11.31 by 11.31 Å at 90° (1.28 nm²) that is 32.5 Å high.", "dft": "Plane-wave PAW DFT in our DFT code, with a cutoff of 510 eV (around which the plane waves fade out), a 2×2 mesh of k-points shifted from Γ by 0.5 and 0.5 of a step, Gaussian smearing of 0.02 eV and a dipole correction. Structures were converged on r²SCAN+rVV10's own forces, to 0.03 eV/Å unless a doubt says otherwise, by our optimiser, in which a learned potential only chooses the next point. Each energy is then a single point with a search for lower electronic states, magnetic ones included. The values in HSE06-D3(BJ), rev-vdW-DF2 and RPBE are such single points on r²SCAN+rVV10's structures, and not those methods' own minima or saddles. RPBE has no dispersion term, so can put a state that dispersion binds, as it does a large adsorbed molecule, far too high.", "search": "Each slab was relaxed by DFT from the built lattice, with no search for rebuilt forms, so a lower form may exist."}, "known_errors": ["This sort of step missed our check against measurements. Against 6 measured segregation enthalpies on Si(001) and Ge(001), r²SCAN+rVV10 was off by 0.29 eV on average (53% of their mean size), and too low in 4. On the same structures the error was 0.30 eV (53%) in HSE06-D3(BJ), 0.26 eV (47%) in rev-vdW-DF2, 0.28 eV (51%) in RPBE. Of 9 differences over 0.3 eV between those cases, r²SCAN+rVV10 had the right sign in 8, and was off by 0.39 eV (72%) on average. The references are all one laboratory's, from growth that may not have reached equilibrium, and no compound was checked.", "On our structures, mostly of non-metals, VASP's single points repeated 133 of r²SCAN+rVV10's barriers to 0.008 eV on average (1% of their mean size), and 159 reaction energies to 0.012 eV (1%). A finer k-mesh moved such values by under 0.01 eV on average (under 1%), and by 0.17 eV at most.", "Segregation energies can depend more on the k-mesh than that average, where the dopant gives a carrier. A dopant can also give its carrier to the surface's own states, and its energy then needn't have levelled off by the deep reference's layer.", "Energies are electronic ones, extrapolated to no smearing, with no zero-point, thermal or entropy terms and no spin–orbit coupling. They hold for this slab and coverage, and the slab's size wasn't varied for this case."], "values": [{"quantity": "segregation energy to the top atomic layer", "definition": "The neutral slab's energy with the Sn atom there, less that with it in the ninth atomic layer, so it's negative where the shallower site is favoured. There is one Sn atom to 128 Å² of the face, so neither state is the dilute bulk's.", "eV": {"r²SCAN+rVV10": -0.49, "HSE06-D3(BJ)": -0.44, "rev-vdW-DF2": -0.49, "RPBE": -0.51}, "agreement": "The slab's 3 methods with dispersion agree on the sign, and span 0.05 eV, or 10% of r²SCAN+rVV10's value. RPBE, without dispersion, has the same sign as r²SCAN+rVV10."}, {"quantity": "segregation energy to the second atomic layer", "definition": "As for the value before, at this site.", "eV": {"r²SCAN+rVV10": -0.22, "HSE06-D3(BJ)": -0.18, "rev-vdW-DF2": -0.22, "RPBE": -0.21}, "agreement": "The slab's 3 methods with dispersion agree on the sign, and span 0.04 eV, or 18% of r²SCAN+rVV10's value. RPBE, without dispersion, has the same sign as r²SCAN+rVV10."}, {"quantity": "segregation energy to the third atomic layer (between the dimer rows)", "definition": "As for the value before, at this site.", "eV": {"r²SCAN+rVV10": -0.23, "HSE06-D3(BJ)": -0.21, "rev-vdW-DF2": -0.2, "RPBE": -0.2}, "agreement": "The slab's 3 methods with dispersion agree on the sign, and span 0.03 eV, or 13% of r²SCAN+rVV10's value. RPBE, without dispersion, has the same sign as r²SCAN+rVV10."}, {"quantity": "segregation energy to the third atomic layer (under a dimer row)", "definition": "As for the value before, at this site.", "eV": {"r²SCAN+rVV10": -0.13, "HSE06-D3(BJ)": -0.04, "rev-vdW-DF2": -0.15, "RPBE": -0.15}, "agreement": "The slab's 3 methods with dispersion agree on the sign, and span 0.11 eV, or 85% of r²SCAN+rVV10's value. RPBE, without dispersion, has the same sign as r²SCAN+rVV10."}, {"quantity": "segregation energy to the fourth atomic layer (between the dimer rows)", "definition": "As for the value before, at this site.", "eV": {"r²SCAN+rVV10": -0.14, "HSE06-D3(BJ)": -0.14, "rev-vdW-DF2": -0.11, "RPBE": -0.12}, "agreement": "The slab's 3 methods with dispersion agree on the sign, and span 0.03 eV, or 21% of r²SCAN+rVV10's value. RPBE, without dispersion, has the same sign as r²SCAN+rVV10."}, {"quantity": "segregation energy to the fourth atomic layer (under a dimer row)", "definition": "As for the value before, at this site.", "eV": {"r²SCAN+rVV10": 0.06, "HSE06-D3(BJ)": 0.07, "rev-vdW-DF2": 0.02, "RPBE": 0.02}, "agreement": "The slab's 3 methods with dispersion agree on the sign, and span 0.05 eV."}, {"quantity": "segregation energy to the sixth atomic layer", "definition": "As for the value before, at this site.", "eV": {"r²SCAN+rVV10": -0.02, "HSE06-D3(BJ)": -0.01, "rev-vdW-DF2": -0.03, "RPBE": -0.03}, "agreement": "The slab's 3 methods with dispersion agree on the sign, and span 0.02 eV."}], "states": {"about": "All of these are r²SCAN+rVV10's, unless a key names another method. An atom's number is its place in the cell, and a bonded neighbour is any atom within about 1.3 times the sum of the covalent radii, which at a saddle can be a mere contact. Bader's charges are left out where their basins were doubtful, and on a slab with covalent bonds between like atoms, where their signs can mislead. Löwdin's are on another scale, and are too positive by the electrons that their orbitals miss, as their mean shows. A slab's gap and edges are those of the whole thin slab at its k-points, surface states and underside included, so they aren't the material's own. Those points omit Γ, so they can overstate even the slab's gap, and serve only to compare states. The dipole is the whole cell's, and is positive where its positive end is on top.", "each": [{"state": "Sn in the top atomic layer", "formula": "SnGe₁₁₁H₁₆", "forms_relaxed_by_dft": 2, "bonded_neighbours_Å": {"Sn6": "Ge13 2.72, Ge12 2.72, Ge8 2.74"}, "loewdin_charges_e": {"Sn6": 0.09, "mean of all atoms": 0.03}, "gap_eV": {"r²SCAN+rVV10": 0.23, "HSE06-D3(BJ)": 0.54}, "band_edges_from_the_vacuum_eV": {"r²SCAN+rVV10": {"highest_filled": -4.74, "lowest_empty": -4.51}, "HSE06-D3(BJ)": {"highest_filled": -4.81, "lowest_empty": -4.28}}, "dipole_e_Å": -0.04, "positions_Å": "Sn6 6.09 6.04 25.88; Ge8 7.88 7.84 24.85; Ge12 7.09 4.33 24.01; Ge13 4.37 7.04 24.02"}, {"state": "Sn in the second atomic layer", "formula": "SnGe₁₁₁H₁₆", "forms_relaxed_by_dft": 4, "bonded_neighbours_Å": {"Sn12": "Ge6 2.60, Ge20 2.63, Ge4 2.67, Ge22 2.70"}, "loewdin_charges_e": {"Sn12": 0.25, "mean of all atoms": 0.03}, "gap_eV": {"r²SCAN+rVV10": 0.28, "HSE06-D3(BJ)": 0.59}, "band_edges_from_the_vacuum_eV": {"r²SCAN+rVV10": {"highest_filled": -4.79, "lowest_empty": -4.51}, "HSE06-D3(BJ)": {"highest_filled": -4.86, "lowest_empty": -4.27}}, "dipole_e_Å": -0.07, "positions_Å": "Ge4 9.21 3.13 25.79; Ge6 6.41 6.41 24.90; Sn12 7.26 4.06 24.21; Ge20 5.60 2.74 22.65; Ge22 8.47 5.70 22.45"}, {"state": "Sn in the third atomic layer (between the dimer rows)", "formula": "SnGe₁₁₁H₁₆", "forms_relaxed_by_dft": 2, "bonded_neighbours_Å": {"Sn20": "Ge9 2.61, Ge12 2.61, Ge26 2.62, Ge27 2.62"}, "loewdin_charges_e": {"Sn20": 0.27, "mean of all atoms": 0.03}, "gap_eV": {"r²SCAN+rVV10": 0.2, "HSE06-D3(BJ)": 0.51}, "band_edges_from_the_vacuum_eV": {"r²SCAN+rVV10": {"highest_filled": -4.76, "lowest_empty": -4.56}, "HSE06-D3(BJ)": {"highest_filled": -4.84, "lowest_empty": -4.32}}, "dipole_e_Å": -0.06, "positions_Å": "Ge9 4.00 1.36 24.16; Ge12 7.33 4.28 24.16; Sn20 5.66 2.83 22.77; Ge26 7.10 1.33 21.18; Ge27 4.21 4.32 21.18"}, {"state": "Sn in the third atomic layer (under a dimer row)", "formula": "SnGe₁₁₁H₁₆", "forms_relaxed_by_dft": 2, "bonded_neighbours_Å": {"Sn22": "Ge30 2.61, Ge28 2.61, Ge14 2.70, Ge12 2.71, Ge6 3.15, Ge5 3.19"}, "loewdin_charges_e": {"Sn22": 0.27, "mean of all atoms": 0.03}, "gap_eV": {"r²SCAN+rVV10": 0.34, "HSE06-D3(BJ)": 0.65}, "band_edges_from_the_vacuum_eV": {"r²SCAN+rVV10": {"highest_filled": -4.8, "lowest_empty": -4.46}, "HSE06-D3(BJ)": {"highest_filled": -4.88, "lowest_empty": -4.22}}, "dipole_e_Å": -0.09, "positions_Å": "Ge5 10.61 5.04 24.85; Ge6 6.38 6.26 24.84; Ge12 7.13 4.04 24.27; Ge14 9.86 7.25 24.26; Sn22 8.48 5.66 22.57; Ge28 9.91 4.15 20.99; Ge30 7.05 7.17 20.99"}, {"state": "Sn in the fourth atomic layer (between the dimer rows)", "formula": "SnGe₁₁₁H₁₆", "forms_relaxed_by_dft": 2, "bonded_neighbours_Å": {"Sn27": "Ge38 2.60, Ge21 2.61, Ge20 2.61, Ge35 2.61"}, "loewdin_charges_e": {"Sn27": 0.26, "mean of all atoms": 0.03}, "gap_eV": {"r²SCAN+rVV10": 0.2, "HSE06-D3(BJ)": 0.51}, "band_edges_from_the_vacuum_eV": {"r²SCAN+rVV10": {"highest_filled": -4.77, "lowest_empty": -4.56}, "HSE06-D3(BJ)": {"highest_filled": -4.84, "lowest_empty": -4.33}}, "dipole_e_Å": -0.06, "positions_Å": "Ge20 5.73 2.75 22.80; Ge21 2.75 5.73 22.80; Sn27 4.27 4.27 21.27; Ge35 2.82 2.82 19.65; Ge38 5.71 5.71 19.65"}, {"state": "Sn in the fourth atomic layer (under a dimer row)", "formula": "SnGe₁₁₁H₁₆", "forms_relaxed_by_dft": 2, "bonded_neighbours_Å": {"Sn30": "Ge40 2.57, Ge38 2.59, Ge22 2.60, Ge24 2.60"}, "loewdin_charges_e": {"Sn30": 0.26, "mean of all atoms": 0.03}, "gap_eV": {"r²SCAN+rVV10": 0.25, "HSE06-D3(BJ)": 0.55}, "band_edges_from_the_vacuum_eV": {"r²SCAN+rVV10": {"highest_filled": -4.79, "lowest_empty": -4.55}, "HSE06-D3(BJ)": {"highest_filled": -4.86, "lowest_empty": -4.31}}, "dipole_e_Å": -0.08, "positions_Å": "Ge22 8.55 5.57 22.55; Ge24 5.54 8.61 22.56; Sn30 7.10 7.14 21.08; Ge38 5.57 5.57 19.69; Ge40 8.63 8.63 19.66"}, {"state": "Sn in the sixth atomic layer", "formula": "SnGe₁₁₁H₁₆", "forms_relaxed_by_dft": 2, "bonded_neighbours_Å": {"Sn44": "Ge52 2.58, Ge36 2.59, Ge38 2.59, Ge54 2.59"}, "loewdin_charges_e": {"Sn44": 0.26, "mean of all atoms": 0.03}, "gap_eV": {"r²SCAN+rVV10": 0.21, "HSE06-D3(BJ)": 0.52}, "band_edges_from_the_vacuum_eV": {"r²SCAN+rVV10": {"highest_filled": -4.78, "lowest_empty": -4.56}, "HSE06-D3(BJ)": {"highest_filled": -4.85, "lowest_empty": -4.33}}, "dipole_e_Å": -0.08, "positions_Å": "Ge36 8.50 2.68 19.82; Ge38 5.56 5.72 19.83; Sn44 7.05 4.22 18.33; Ge52 5.58 2.76 16.79; Ge54 8.56 5.73 16.86"}, {"state": "Sn in the ninth atomic layer", "formula": "SnGe₁₁₁H₁₆", "forms_relaxed_by_dft": 2, "bonded_neighbours_Å": {"Sn70": "Ge59 2.58, Ge77 2.58, Ge76 2.58, Ge62 2.59"}, "loewdin_charges_e": {"Sn70": 0.26, "mean of all atoms": 0.03}, "gap_eV": {"r²SCAN+rVV10": 0.2, "HSE06-D3(BJ)": 0.51}, "band_edges_from_the_vacuum_eV": {"r²SCAN+rVV10": {"highest_filled": -4.77, "lowest_empty": -4.57}, "HSE06-D3(BJ)": {"highest_filled": -4.84, "lowest_empty": -4.33}}, "dipole_e_Å": -0.07, "positions_Å": "Ge59 4.16 4.16 15.55; Ge62 7.15 7.14 15.60; Sn70 5.66 5.66 14.09; Ge76 7.15 4.18 12.59; Ge77 4.18 7.15 12.59"}]}, "run_times": ["r²SCAN+rVV10 relaxation in our DFT code, with the learned potential PET-MAD choosing the steps, 18 runs (128 atoms): 180 to 857 s each on 16 vCPUs (AMD EPYC, Intel Xeon).", "r²SCAN+rVV10 single point in our DFT code, with a search for lower electronic states, 18 runs (128 atoms): 446 to 1,374 s each on 16 vCPUs (AMD EPYC, Intel Xeon, Intel Xeon 6975P-C).", "rev-vdW-DF2 single point in our DFT code, with a search for lower electronic states, 8 runs (128 atoms): 338 to 1,157 s each on 16 vCPUs (AMD EPYC, Intel Xeon, Intel Xeon 6975P-C).", "RPBE single point in our DFT code, with a search for lower electronic states, 8 runs (128 atoms): 284 to 1,102 s each on 16 vCPUs (AMD EPYC, Intel Xeon).", "HSE06-D3(BJ) single point in our DFT code, with a search for lower electronic states, 8 runs (128 atoms): 37 to 50 s each on one H100."]}